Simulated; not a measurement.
{"formula": "K2Ti2S5", "space_group": "C2/c", "property": "orbital make-up of the electronic states", "method": {"name": "r²SCAN, with Löwdin's projections of the states", "program": "our DFT code", "known_error": "In our tests on 61 crystals, our DFT code and VASP agreed within 0.05 eV on a centre and 1 point on a share nine times in ten, but another choice of orbitals often changes a share by 10 to 60% of itself, and typically moves a centre by 0.1 eV, or by 0.3 for an early metal's d and 0.7 for a metal's p."}, "notes": ["Our DFT code projects the states on free atoms' orbitals, made orthogonal by Löwdin's method, and our own script averages over energy, so counts and shares are approximate.", "A shell's centre is the mean energy of the middle 80% of its filled states, over all its element's atoms, and its marks are the means around their 10% and 90% points. Its count includes its share of the bonds, so a formally empty shell has one too.", "Energies are from the valence-band top, and states are counted down to −17 eV. A shell may have gaps between its marks, so its centre is a mean and needn't be a level. Weight in a distant band can pull a mark far out, and the centre too.", "The shares of the highest filled and the lowest empty state are means over any states that are degenerate with them. Those within 0.3 eV can differ, since a flatter band nearby can outweigh that state.", "The rest of the states lies in shells that aren't named, such as most elements' outer s, or in no orbital, as between the atoms. Most metals' empty p shells aren't projected on, so their neighbours' counts and shares take in part of that weight.", "The remaining notes are on the crystal's structure and ground state.", "The gap in r²SCAN is typically 20 to 30% too narrow, by our tests."], "structure": {"cell": {"a": 10.448, "b": 7.449, "c": 11.816, "beta": 108.03}, "sites": [["K", "8f", 0.2135, 0.161, 0.3122], ["Ti", "8f", 0.0959, 0.3478, 0.9414], ["S", "4e", 0, 0.787, 0.25], ["S", "8f", 0.0165, 0.3738, 0.1078], ["S", "8f", 0.1934, 0.0558, 0.0352]], "relaxed_in": "r²SCAN", "starting_structure": "a calculated one from the Open Quantum Materials Database"}, "values": {"filled_shells": {"K 3p": {"electrons_per_atom": 6.0, "centre_eV": -12.78, "lower_mark_eV": -13.0, "upper_mark_eV": -12.4}, "Ti 3d": {"electrons_per_atom": 2.6, "centre_eV": null, "lower_mark_eV": null, "upper_mark_eV": -0.9}, "S 3p": {"electrons_per_atom": 4.8, "centre_eV": -1.83, "lower_mark_eV": -3.2, "upper_mark_eV": -0.4}}, "shares_within_0.3_eV_of_the_valence_band_top_percent": {"S 3p": 91, "Ti 3d": 6, "the rest": 3}, "shares_within_0.3_eV_of_the_conduction_band_bottom_percent": {"Ti 3d": 84, "S 3p": 10, "the rest": 6}, "shares_of_the_highest_filled_state_percent": {"S 3p": 86, "Ti 3d": 12, "the rest": 2}, "shares_of_the_lowest_empty_state_percent": {"Ti 3d": 88, "S 3p": 8, "the rest": 5}}, "ground_state": {"method": "r²SCAN", "program": "our DFT code", "energy_above_hull_meV_per_atom": 26, "magnetic_order": "none"}, "notes_on_the_results": {"notes": ["Part of Ti 3d lies far down, among the s bands, which pull its lower mark down to −6.5 eV, and can pull its centre too, which comes out at −2.20 eV, so neither is given as a value.", "The highest energy at which K 3p holds most of the states is −12.68 eV, and the next band begins 0.10 eV above that."]}, "run_times": {"this_property": ["Our DFT code, r²SCAN single point with density of states (18 atoms, 75 k-points, 500-point k-mesh for the density of states): 44 s on 16 vCPUs (Intel Xeon)."]}}